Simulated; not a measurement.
{"formula": "La2Cu4ZnGe3", "space_group": "P-4m2", "property": "plasma frequency and Fermi velocity", "method": {"name": "r²SCAN", "program": "The DFT code and BoltzTraP2 26.3.1", "known_error": "In our tests on 28 metals, its plasma frequencies missed the measured ones by 13% in the median and were mostly too high, most of all in the magnets Fe and FeSn, at 1.7 and 2.6 times the measured."}, "notes": ["BoltzTraP2 interpolated the bands from 288 irreducible k-points. The sums over the Fermi surface are at 300 K, without spin–orbit coupling. The plasma frequency is Drude's, unscreened. All electrons are taken to have one mean free path λ, which isn't calculated. Correlations that make electrons heavier are left out."], "structure": {"cell": {"a": 4.229, "c": 10.054}, "sites": [["La", "2g", 0, 0.5, 0.2435], ["Cu", "1a", 0, 0, 0], ["Cu", "1b", 0.5, 0.5, 0], ["Cu", "2g", 0, 0.5, 0.6279], ["Zn", "1c", 0.5, 0.5, 0.5], ["Ge", "1d", 0, 0, 0.5], ["Ge", "2g", 0, 0.5, 0.8697]], "relaxed_in": "r²SCAN", "starting_structure": "a calculated one from the Alexandria database"}, "values": {"plasma_frequency_eV": 4.45, "rms_fermi_velocity_1e5_m_per_s": 5.86, "resistivity_times_mean_free_path_1e-16_ohm_m2": 15.6, "lowest_plasma_frequency_eV": 3.69, "highest_plasma_frequency_eV": 4.78, "resistivity_times_mean_free_path_along_best_axis_1e-16_ohm_m2": 13.4, "resistivity_times_mean_free_path_along_worst_axis_1e-16_ohm_m2": 23.2}, "ground_state": {"method": "r²SCAN", "program": "dft", "energy_above_hull_meV_per_atom": 16, "magnetic_order": "none"}, "notes_on_the_results": {"notes": ["The plasma frequency is 4.78 eV in the ab plane and 3.69 along c, with a root mean square of 4.45. On their own k-mesh, these sums have 0.40 states per eV and atom at the Fermi level.", "The resistivity times λ is 13.4 × 10⁻¹⁶ Ω m² in the ab plane and 23.2 along c, with a harmonic mean of 15.6."]}, "run_times": {"this_property": ["r²SCAN single point with band energies (10 atoms, 256 k-points, bands at 50 k-points): 29 s on 4 vCPUs (AMD EPYC).", "r²SCAN single point with band energies, 4 runs (10 atoms, 256 k-points): from 15 s (bands at 126 k-points) to 28 s (bands at 320 k-points) on 16 vCPUs (AMD EPYC), summing to 89 s.", "BoltzTraP2, band interpolation and Boltzmann transport, 3 runs (10 atoms, 5 bands): from 3 s (50 irreducible k-points) to 7 s (288 irreducible k-points) on 4 vCPUs (AMD EPYC), summing to 13 s.", "Together these used 27 vCPU-minutes."]}}